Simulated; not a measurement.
{"formula": "CsKSiSeS2", "space_group": "C2/m", "property": "lattice thermal conductivity", "of": {"temperature_K": 600}, "method": {"name": "the phonons' Boltzmann equation with three-phonon, four-phonon and isotope scattering, and wave-like tunnelling between branches, on forces from r²SCAN+rVV10", "program": "The DFT code, phono3py 4.13 and FourPhonon 1.3, with our own scripts for the force constants", "known_error": "In our tests near 300 K, some in PBEsol, crystals that were too anharmonic for this method or had imaginary modes came out at 0.3 to 4 times the measured value."}, "notes": ["Cs and K are ordered here on sites with like surroundings, over which a real sample may mix them at random. The conductivity is the ordered model's. Scattering by disorder is left out, so the disordered alloy's may be several times lower, above all where it mixes unlike masses.", "Wavevectors q are in the reciprocal axes of the conventional cell.", "The remaining notes are on the crystal's structure and ground state.", "The gap in r²SCAN+rVV10 is typically 20 to 30% too narrow, by our tests."], "caution": "Some of these results are doubtful; see the notes after them.", "values": {"conductivity_W_per_m_K": null}, "structure": {"cell": {"a": 13.539, "b": 6.922, "c": 9.914, "beta": 127.87}, "sites": [["Cs", "4i", 0.2101, 0, 0.8282], ["K", "4i", 0.423, 0, 0.637], ["Si", "4i", 0.1198, 0, 0.1813], ["Se", "4i", 0.1173, 0, 0.4027], ["S", "4g", 0, 0.2331, 0], ["S", "4i", 0.2962, 0, 0.2418]], "relaxed_in": "r²SCAN+rVV10", "starting_structure": "a calculated one from the Open Quantum Materials Database"}, "ground_state": {"method": "r²SCAN+rVV10", "program": "dft", "energy_above_hull_meV_per_atom": 2, "magnetic_order": "none"}, "notes_on_the_results": {"notes": ["The conductivity isn't settled, since at 600 K the calculated widths of its phonons are on average 13.6% of their frequencies, and we trust this perturbation theory only up to 8%. Without four-phonon scattering, whose calculated rates are unsure once they are so high, the mean width would be 6.6%. The fitted force constants give no imaginary phonon.", "The solution itself came to 0.42 W/(m K), as a mean over directions. That and the figures below may be far off, and count as no values. In our tests, crystals that were too anharmonic mostly came out at 0.4 to 0.9 times their measured conductivities, but CuI at 4 times. The force constants were fitted to the forces in 118 randomly displaced supercells, with Born charges found by perturbation theory with r²SCAN.", "By direction, the solution came to 0.40 W/(m K) along a, 0.42 along b and 0.40 along c, and its principal values are 0.38, 0.42 and 0.47. The lowest lies 23° from a.", "The heat capacity is 1.32 MJ/(m³ K). In displacements as large as classical thermal motion's, the cubic forces are 28% of the harmonic ones. The strongest bonds set that figure, which says little of a loosely held atom. Over all the modes, most of which carry little heat, the phonons' widths are on average 13.6% of their frequencies, and would be 6.6% without four-phonon scattering. Four-phonon collisions make 35% of the scattering of those that carry the heat.", "Half of the heat is carried by phonons below 28 cm⁻¹, and nine tenths below 96, in a spectrum that reaches 586 and whose widest gap runs from 242 to 332. Half is carried by free paths of over 3.8 nm, in modes that hold 1.1% of the heat capacity. Half is carried by phonons that are faster than 1.9 km/s, and half by those that live longer than 1.9 ps. These medians follow whichever modes still carry the heat, so more scattering can raise them.", "By frequency, in steps of 50 cm⁻¹ from zero, the shares of the heat are 79, 11, 2, 0, 0, 0, 0, 0, 2 and 3%, with 2% above 500. By branch, counted from the lowest at each wavevector, the first 6 carry 19, 29, 21, 5, 3 and 4%, and the other 30 together 20%.", "These are the 8 modes with the largest shares of the heat on this mesh of 770 wavevectors, each with its number of equivalent wavevectors, its frequency, speed and lifetime, and their joint share: branch 3 at q = (1/5, 1/11, −1/7), ×4, 19 cm⁻¹, 2.7 km/s, 9.1 ps, 2.5%; branch 2 at q = (0, 0, 1/7), ×2, 14 cm⁻¹, 2.9 km/s, 9.9 ps, 2.1%; branch 3 at q = (0, 1/11, 0), ×2, 16 cm⁻¹, 3.6 km/s, 8.8 ps, 2.0%; branch 2 at q = (1/5, 0, 0), ×2, 11 cm⁻¹, 2.1 km/s, 17 ps, 1.9%; branch 3 at q = (1/5, 0, −1/7), ×2, 17 cm⁻¹, 3.1 km/s, 8.4 ps, 1.8%; branch 2 at q = (1/5, 1/11, 0), ×4, 17 cm⁻¹, 2.9 km/s, 5.4 ps, 1.7%; branch 2 at q = (0, 1/11, 0), ×2, 6 cm⁻¹, 1.3 km/s, 47 ps, 1.5%; branch 2 at q = (0, 1/11, 1/7), ×4, 17 cm⁻¹, 2.7 km/s, 5.0 ps, 1.4%. The modes nearest Γ also stand for the longer waves that the mesh misses, so their shares, and those of the lowest frequencies, depend on the mesh. The four-phonon rates are sampled at random, so the lifetime and share of a mode that is scattered mostly that way can be far off.", "It would be 41% higher without four-phonon scattering, the same with one isotope of each element, and the same by relaxation times, which treat every collision as resisting the flow. Tunnelling between modes gives 42% of it, or 0.18 W/(m K), which is left out of the shares of the heat above. Our own correction for the longest sound waves, which phono3py's mesh samples poorly, gives 7% of the conductivity. In grains of 100 nm, whose walls scatter every phonon, it is 0.40 W/(m K), or 95% as much. That includes 0.18 W/(m K) of tunnelling, which was calculated again with the walls' scattering added to the modes' widths. Of the heat in those grains, tunnelling aside, half is carried below 31 cm⁻¹ and nine tenths below 119, and the lowest three branches carry 66%. With tunnelling, the conductivity within such a grain is 0.38 W/(m K) along a, 0.40 along b and 0.38 along c. Tunnelling isn't calculated again for the mean values without four-phonon scattering and with one isotope of each element, but is held at 0.18 W/(m K).", "By the fitted force constants, the lowest optical mode at Γ is 42 cm⁻¹, moving the atoms mostly along b, with 64% of its kinetic energy on Se and 24% on K; and the lowest mode of the waves that double the cell, at the zone-boundary point q = (1, 0, 0), is 18 cm⁻¹, moving the atoms mostly along b, with 67% of its kinetic energy on Se and 19% on K. Under 40 cm⁻¹ the fit can be off by tens of cm⁻¹, and can hide a weak instability. A mode can be low because its atoms are heavy, so these shares needn't show which atom is held most loosely.", "At 600 K its phonons are strongly damped. Heat then also shifts their frequencies, which is left out, and can change the value by a third or more.", "A separate calculation of its harmonic spectrum, by frozen waves, found no imaginary mode at its own wavevectors."]}, "run_times": {"this_property": ["Drawing of randomly displaced supercells: 1 s on 4 vCPUs (AMD EPYC).", "r²SCAN+rVV10 single point, 122 runs: from 6 s (36 atoms, 6 k-points) to 50 s (60 atoms, 9 k-points) on 16 vCPUs (Intel Xeon), summing to 34 min.", "r²SCAN DFPT permittivity and Born charges with their ground state (12 atoms, 45 k-points, further k-points of its own for the field's response): 41 s on 16 vCPUs (Intel Xeon).", "phono3py and FourPhonon, phonon Boltzmann transport with three-phonon scattering and randomly sampled four-phonon processes, after a fit of force constants to given forces (12 atoms, 770 three-phonon q-points): 5.9 min on 16 vCPUs (AMD EPYC).", "Together these used 11 vCPU-hours."]}}